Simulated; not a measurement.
{"formula": "V2MoGe6", "space_group": "C222", "property": "orbital make-up of the electronic states", "method": {"name": "r²SCAN, with Löwdin's projections of the states", "program": "our DFT code", "known_error": "In our tests on 61 crystals, our DFT code and VASP agreed within 0.05 eV on a centre and 1 point on a share nine times in ten, but another choice of orbitals often changes a share by 10 to 60% of itself, and typically moves a centre by 0.1 eV, or by 0.3 for an early metal's d and 0.7 for a metal's p."}, "notes": ["Our DFT code projects the states on free atoms' orbitals, made orthogonal by Löwdin's method, and our own script averages over energy, so counts and shares are approximate.", "A shell's centre is the mean energy of the middle 80% of its filled states, over all its element's atoms, and its marks are the means around their 10% and 90% points. Its count includes its share of the bonds, so a formally empty shell has one too.", "Energies are from the Fermi level, and states are counted down to −17 eV. A shell may have gaps between its marks, so its centre is a mean and needn't be a level. Weight in a distant band can pull a mark far out, and the centre too.", "Densities of states are of both spins, and are converged to about 5%, except beside narrow peaks and in dips. Those at the Fermi level are averaged over about 0.1 eV, so beside a steep edge they take in its tail.", "The rest of the states lies in shells that aren't named, such as most elements' outer s, or in no orbital, as between the atoms. Most metals' empty p shells aren't projected on, so their neighbours' counts and shares take in part of that weight.", "The remaining notes are on the crystal's structure and ground state.", "r²SCAN can give a metal moments that are too large, or that the real one lacks, and can choose the wrong order."], "caution": "The crystal's structure or ground state is in some doubt; see the notes after the results.", "structure": {"cell": {"a": 4.815, "b": 8.317, "c": 6.621}, "sites": [["V", "4k", 0.25, 0.25, 0.6675], ["Mo", "2a", 0, 0, 0], ["Ge", "4g", 0, 0.3325, 0], ["Ge", "8l", 0.2447, 0.4164, 0.3359]], "relaxed_in": "r²SCAN", "starting_structure": "a calculated one from the Alexandria database"}, "values": {"filled_shells": {"V 3d": {"electrons_per_atom": 4.1, "centre_eV": -1.73, "lower_mark_eV": -5.1, "upper_mark_eV": -0.3}, "Mo 4d": {"electrons_per_atom": 5.5, "centre_eV": -2.71, "lower_mark_eV": -6.9, "upper_mark_eV": -0.7}, "Ge 4s": {"electrons_per_atom": 1.4, "centre_eV": -8.93, "lower_mark_eV": -12.7, "upper_mark_eV": -3.3}, "Ge 4p": {"electrons_per_atom": 2.7, "centre_eV": -4.45, "lower_mark_eV": -10.2, "upper_mark_eV": -1.5}}, "states_at_the_fermi_level_per_eV_per_atom": 0.28, "mean_states_per_eV_per_atom_in_ranges_from_the_fermi_level": {"−1.5 to 0 eV": 0.49, "−0.3 to 0 eV": 0.57, "0 to 0.3 eV": 0.21, "0 to 1.5 eV": 0.49}, "shares_at_the_fermi_level_percent": {"V 3d": 65, "Mo 4d": 17, "Ge 4p": 13, "Ge 4s": 2, "the rest": 2}, "states_at_the_fermi_level_per_eV_per_atom_of_its_element": {"V 3d": 0.82, "Mo 4d": 0.44, "Ge 4s": 0.009, "Ge 4p": 0.057}}, "ground_state": {"method": "r²SCAN", "program": "our DFT code", "energy_above_hull_meV_per_atom": 88, "magnetic_order": "antiferromagnetic", "kind_of_order_is_decided_in_this_method": false}, "notes_on_the_results": {"notes": ["Within 1.5 eV of the Fermi level the density of states, per eV and atom and averaged over about 0.1 eV, is highest (0.92) at the upper end of that range. Within 1.5 eV of the Fermi level it is lowest (0.21) at +0.15 eV.", "The remaining notes are on the crystal's structure and ground state.", "The magnetic order is undecided, since the lowest states are too close to rank with confidence."]}, "run_times": {"this_property": ["Our DFT code, r²SCAN single point with density of states (18 atoms, 240 k-points, 1,120-point k-mesh for the density of states, spin-polarised): 2.6 min on 16 vCPUs (AMD EPYC)."]}}